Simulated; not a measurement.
{"formula": "PbCd2ZnF8", "space_group": "P2/m", "property": "electric field gradients and quadrupole couplings", "method": {"name": "r²SCAN", "program": "dft", "known_error": "In our tests on 74 crystals, 83 quadrupole couplings of various elements lay typically 10% from the measured ones, and within 25% four times in five, though small ones can be far off."}, "notes": ["The gradients are for atoms at rest. Vzz is the tensor's principal value of largest size. A coupling is the size of eQVzz/h, for the isotope's tabulated quadrupole moment Q (Stone, IAEA, INDC(NDS)-0833, 2021). A site's number counts its element's sites in the structure's order.", "Spin–orbit coupling is left out, which can move the gradients at and beside Pb. In our tests it moved some heavy elements' by next to nothing, and Bi's in Bi₂Se₃ by over half.", "We haven't compared a gradient at Pb with measurement, so the known error doesn't cover it.", "The remaining notes are on the crystal's structure and ground state.", "Without spin–orbit coupling, the gap in r²SCAN of a halide of Tl or Pb is typically about 10% too narrow.", "With spin–orbit coupling a gap in r²SCAN is usually too narrow, so it needn't be nearer the real one than the gap without."], "caution": "Some of these results are doubtful; see the notes after them.", "structure": {"cell": {"a": 5.031, "b": 7.047, "c": 5.112, "beta": 90.72}, "sites": [["Pb", "1a", 0, 0, 0], ["Cd", "2l", 0.5, 0.2659, 0.5], ["Zn", "1b", 0, 0.5, 0], ["F", "2m", 0.3717, 0, 0.7146], ["F", "2n", 0.3089, 0.5, 0.733], ["F", "4o", 0.167, 0.2876, 0.2148]], "relaxed_in": "r²SCAN", "starting_structure": "a calculated one from the Alexandria database"}, "values": {"sites": {"Pb": {"Vzz_1e21_V_per_m2": 17.5, "asymmetry": 0.13}, "Cd": {"Vzz_1e21_V_per_m2": 5.71, "asymmetry": 0.14}, "Zn": {"Vzz_1e21_V_per_m2": 1.44, "asymmetry": 0.53, "Vzz_axis": "at 69° to its shortest bond (to F)", "isotope": "67Zn", "quadrupole_coupling_size_MHz": 4.25, "highest_NQR_line_MHz": 1.21}, "F1": {"Vzz_1e21_V_per_m2": -4.49, "asymmetry": 0.8}, "F2": {"Vzz_1e21_V_per_m2": -8.18, "asymmetry": 0.66}, "F3": {"Vzz_1e21_V_per_m2": 6.52, "asymmetry": 0.99}}}, "ground_state": {"method": "r²SCAN", "program": "dft", "energy_above_hull_meV_per_atom": 64, "magnetic_order": "none"}, "notes_on_the_results": {"notes": ["Where the asymmetry is near 1, Vzz's sign and axis say little."]}, "run_times": {"this_property": ["r²SCAN single point with electric field gradients (12 atoms, 216 k-points): 36 s on 4 vCPUs (Intel Xeon)."]}}